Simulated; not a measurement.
{"step": "W(CO)3* → W(CO)2* + CO*", "face": "tetragonal WSi₂(112)", "about": "Part of a network of reactions for the thermal atomic layer deposition of WSi2 on itself. The slab was cut from the crystal at rev-vdW-DF2's lattice (a = 3.226, c = 7.858 Å), and is 8.4 Å thick, with its lowest 57% of atoms held and Si outermost. In rev-vdW-DF2 it had the lowest surface energy of 19 endings of 9 low-index faces that aren't polar, each in its smallest cell, at chemical potentials midway between those of the film's equilibria with its two neighbouring solids. In rev-vdW-DF2's tests of this slab with Cl, CO and an adatom, a finer k-mesh than the energies' moved an energy of adsorption by up to 0.005 eV (0.3%), a wider cell (where the site was the same) by 0.04 eV (2.4%), and more held layers by 0.09 eV (5.5%), where the percentages are of those energies' mean size. Its outer atoms shift off their symmetric places, in patterns that lie within 0.02 eV a cell of one another. The film is taken to be this form of the crystal, though it may grow in another, or be amorphous.", "method": "Plane-wave PAW DFT in our DFT code. rev-vdW-DF2 made the structures and vibrations, from starts that learned potentials proposed, and r²SCAN+rVV10, optB88-vdW and RPBE are single points on those structures. optB88-vdW is close kin to rev-vdW-DF2, so their agreement shows little, and RPBE has no dispersion, so it binds large fragments too weakly. A star marks what is adsorbed. Each fragment is alone in its cell on a clean face, where a film that grows is crowded and rough. Energies are electronic, with no zero-point energy unless they say so. The slab is W24Si60, with its lowest 48 atoms held, in a cell of 1.24 nm² by 25 Å, with a dipole correction. Its k-mesh is 2×2 shifted for structures and 3×3 for energies, which are extrapolated from a Gaussian smearing of 0.2 eV. Each energy had a search for lower electronic states. rev-vdW-DF2's also tested for a magnet, and the other methods have spin only where it found one. Wavenumbers are with the slab held still, so by the reduced mass the stretch of a bond to one of its atoms is too low, by up to about half where that atom is much the lighter. Reactants and products are each at their lowest found, and apart, from runs that aren't among those timed here. Atoms count as bonded within 1.22 times the sum of their covalent radii plus 0.1 Å, and hollows of different stacking aren't told apart.", "search": "The learned potential PET-MAD began 18 scans and 40 guesses with the bonds half made, and refined the lowest, which it also tried at 24 other places. Another learned potential climbed from 32 copies of the lowest tops. DFT tried 3 of the lowest paths, and a lower one may exist. Moves between sites and conformers are taken to be faster than the step. One calculator jumped between all these structures, which is the likely cause of any warning on its trajectory's energy.", "known_errors": ["Against 15 barriers of small molecules on Ru, Rh, Ir and NiAl, derived from measurements (three are those of functionals that match molecular beams, one of them RPBE), the mean absolute error was 0.41 eV (46% of the mean size) in rev-vdW-DF2, 0.50 (55%) in r²SCAN+rVV10, 0.35 (39%) in optB88-vdW and 0.16 (18%) in RPBE. On average rev-vdW-DF2 put the 7 from the gas 0.56 eV (77%) too low, the 5 splittings on the surface 0.29 eV (31%) too low and the 3 recombinations 0.28 eV (22%) too high. In rev-vdW-DF2, 29 differences between them of over 0.2 eV (0.87 on average) were 58% off, and 86% had the right sign. So rev-vdW-DF2 missed our pass mark (0.2 eV and 25%, with differences under 50% off and 85% right in sign). RPBE met it. Trends between faces are barely tested. No measured case had a halogen, a precursor or a large ligand, or was on Mo or a silicide.", "In all 26 whole reactions that were checked against tabulated enthalpies (of metal halides, carbonyls and RuO₄), all four methods put the way from the gaseous precursor to the film too far uphill, by a mean 1.6 to 1.9 eV a molecule (47% to 57% of the mean size). Their spread doesn't show this error, and how it's shared among the steps is unknown.", "A random 162 steps were searched again on PET-MAD alone, about three times as hard and from another seed. In rev-vdW-DF2 its top was over 0.1 eV lower (about 14% of a typical barrier) in 24, and that much higher in 11. Only 10 of the lower ones were converged saddles that lead to the products, and those were at most 0.5 eV lower.", "As a test of the program alone, VASP made r²SCAN+rVV10 single points on the same structures for 1099 steps of smaller fragments without spin. Its barriers differed from our DFT code's by a mean 0.004 eV (0.6% of their mean size), and by at most 0.03."], "outcome": "The top is a saddle that was converged on DFT's forces, with a negative curvature along its mode. DFT relaxations from its two sides gave the structures before and after it. Those could stop at 0.05 eV/Å, so either may be a shelf and no true minimum.", "top_above_the_reactants_eV": {"rev-vdW-DF2": 0.75, "r²SCAN+rVV10": 0.83, "optB88-vdW": 0.78, "RPBE": 0.87, "range": "0.12 eV, 15% of their mean size (0.08 eV without RPBE)"}, "reaction_energy_eV": {"rev-vdW-DF2": 0.47, "r²SCAN+rVV10": 0.54, "optB88-vdW": 0.45, "RPBE": 0.47, "range": "0.09 eV, 19% of their mean size (0.09 eV without RPBE)", "signs": "agree"}, "rates": {"about": "By transition-state theory, at kT/h over the highest in free energy of the top and the two sides, with no tunnelling, diffusion or count of equivalent paths. Where two fragments meet, a constant is per site, and is to be multiplied by both coverages. The adsorbate's atoms vibrate harmonically on a rigid slab, with imaginary modes and those under 50 cm⁻¹ raised to that, which understates the entropy of what is loosely bound.", "°C": [200, 300, 400], "forward": {"rev-vdW-DF2_zero_point_change_to_the_top_eV": -0.04, "rev-vdW-DF2_prefactor_over_the_top_at_300_°C_per_s": "2.7e+12", "log10_rate_constant_per_s": {"rev-vdW-DF2": [4.9, 6.2, 7.2], "r²SCAN+rVV10": [4.1, 5.6, 6.6], "optB88-vdW": [4.5, 5.9, 6.9], "RPBE": [3.6, 5.2, 6.3], "range": [1.3, 1.0, 0.9], "range_without_RPBE": [0.8, 0.6, 0.6]}}, "backward": {"rev-vdW-DF2_zero_point_change_to_the_top_eV": -0.03, "rev-vdW-DF2_prefactor_over_the_top_at_300_°C_per_s": "2.3e+12", "log10_rate_constant_per_s": {"rev-vdW-DF2": [9.6, 10.1, 10.5], "r²SCAN+rVV10": [9.6, 10.1, 10.4], "optB88-vdW": [9.0, 9.6, 10.1], "RPBE": [8.4, 9.1, 9.6], "range": [1.2, 1.0, 0.9], "range_without_RPBE": [0.6, 0.5, 0.4]}}}, "in_rev-vdW-DF2": {"apart": {"W(CO)3*": "W to 5 Si and 2 W", "W(CO)2*": "W to 5 Si and 2 W", "CO*": "C to 1 W"}, "along_the_path": {"before": {"eV_against_the_top_on_the_structures_mesh": -0.78, "parting_W1–C6_Å": 2.0, "bonded": "W to 5 Si and 2 W"}, "top": {"eV_against_the_top_on_the_structures_mesh": 0.0, "parting_W1–C6_Å": 2.3, "bonded": "W to 5 Si and 2 W; C to 1 Si and 1 W"}, "after": {"eV_against_the_top_on_the_structures_mesh": -0.38, "parting_W1–C6_Å": 3.33, "bonded": "W to 5 Si and 2 W; C to 1 W"}}, "at_the_top": {"bonds_to_the_slab_Å": {"W1–Si(s)": [2.57, 2.6, 2.6, 2.66, 2.66], "W1–W(s)": [3.14, 3.31], "C6–W(s)": [2.22], "C6–Si(s)": [2.42]}, "own_bonds_Å": {"W1–C2": 2.02, "C2–O3": 1.16, "W1–C4": 2.02, "C4–O5": 1.16, "W1–C6": 2.3, "C6–O7": 1.19}, "bader_charge_e": -0.43, "bader_charges_e": {"W1": 0.81, "C2": 0.78, "O3": -1.1, "C4": 0.77, "O5": -1.1, "C6": 0.51, "O7": -1.1}, "work_function_eV": {"clean": 4.63, "with_it": 5.17}, "d_band_centre_of_the_bonded_atoms_when_clean_eV": -0.31, "largest_move_of_a_slab_atom_Å": 0.27, "wavenumbers_cm-1": "75i 42 56 65 84 96 114 127 150 277 316 390 420 431 442 445 468 506 1702 1939 1971", "structure_Å": "W1 0.00 0.00 0.79; C2 1.30 0.56 2.24; O3 2.04 0.86 3.08; C4 -1.05 -0.86 2.28; O5 -1.67 -1.37 3.12; C6 -0.74 2.15 1.14; O7 -1.00 2.76 2.12; Si(s) 0.08 -0.01 -1.80; W(s) -0.69 2.44 -1.06; W(s) 2.52 -0.77 -1.21; Si(s) -1.57 -1.68 -0.54; Si(s) 1.79 1.56 -0.41; Si(s) -2.34 0.72 0.02; Si(s) 0.91 -2.32 0.06"}}, "run_times": ["a search for a fragment's poses with the learned potential PET-MAD (91 atoms): 1,002 s on 16 vCPUs (AMD EPYC).", "a search for a step's saddles with the learned potential PET-MAD (91 atoms): 1,213 s on 16 vCPUs (AMD EPYC).", "rev-vdW-DF2 search for a saddle and its ends in our DFT code, with the learned potential PET-MAD choosing the steps, 2 runs (91 atoms): 480 to 729 s each on 16 vCPUs (AMD EPYC).", "rev-vdW-DF2 relaxation of a slab in our DFT code (84 atoms): 26 s on 16 vCPUs (AMD EPYC).", "rev-vdW-DF2 single point on a slab in our DFT code, with a search for lower electronic states, 3 runs (84 to 91 atoms): 16 to 261 s each on 16 vCPUs (AMD EPYC).", "r²SCAN+rVV10 single point on a slab in our DFT code, with a search for lower electronic states, 2 runs (84 to 91 atoms): 82 to 138 s each on 16 vCPUs (AMD EPYC).", "optB88-vdW single point on a slab in our DFT code, with a search for lower electronic states, 2 runs (84 to 91 atoms): 29 to 48 s each on 16 vCPUs (AMD EPYC).", "RPBE single point on a slab in our DFT code, with a search for lower electronic states, 2 runs (84 to 91 atoms): 19 to 37 s each on 16 vCPUs (AMD EPYC).", "searches for saddles and their ends with a learned potential, and not DFT (91 atoms): 32 s on one shared H100.", "rev-vdW-DF2 force constants of an adsorbate by finite differences in our DFT code, 2 runs (91 atoms): 385 to 542 s each on 16 vCPUs (AMD EPYC)."]}